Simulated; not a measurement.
{"formula": "LiPd2Ge", "space_group": "Fm-3m", "property": "orbital make-up of the electronic states", "method": {"name": "r²SCAN, with Löwdin's projections of the states", "program": "our DFT code", "known_error": "In our tests on 61 crystals, our DFT code and VASP agreed within 0.05 eV on a centre and 1 point on a share nine times in ten, but another choice of orbitals often changes a share by 10 to 60% of itself, and typically moves a centre by 0.1 eV, or by 0.3 for an early metal's d and 0.7 for a metal's p."}, "notes": ["Our DFT code projects the states on free atoms' orbitals, made orthogonal by Löwdin's method, and our own script averages over energy, so counts and shares are approximate.", "A shell's centre is the mean energy of the middle 80% of its filled states, over all its element's atoms, and its marks are the means around their 10% and 90% points. Its count includes its share of the bonds, so a formally empty shell has one too.", "Energies are from the Fermi level, and states are counted down to −12 eV, or −17 for Ge 4s and Ge 4p. A shell may have gaps between its marks, so its centre is a mean and needn't be a level. Weight in a distant band can pull a mark far out, and the centre too.", "Densities of states are of both spins, and are converged to about 5%, except beside narrow peaks and in dips. Those at the Fermi level are averaged over about 0.1 eV, so beside a steep edge they take in its tail.", "The rest of the states lies in shells that aren't named, such as most elements' outer s, or in no orbital, as between the atoms. Most metals' empty p shells aren't projected on, so their neighbours' counts and shares take in part of that weight."], "values": {"filled_shells": {"Pd 4d": {"electrons_per_atom": 9.4, "centre_eV": -3.49, "lower_mark_eV": -5.2, "upper_mark_eV": -1.9}, "Ge 4s": {"electrons_per_atom": 1.4, "centre_eV": -9.54, "lower_mark_eV": -10.6, "upper_mark_eV": -3.3}, "Ge 4p": {"electrons_per_atom": 3.0, "centre_eV": -4.01, "lower_mark_eV": -5.9, "upper_mark_eV": -0.5}}, "states_at_the_fermi_level_per_eV_per_atom": 0.41, "mean_states_per_eV_per_atom_in_ranges_from_the_fermi_level": {"−1.5 to 0 eV": 0.32, "−0.3 to 0 eV": 0.46, "0 to 0.3 eV": 0.39, "0 to 1.5 eV": 0.32}, "shares_at_the_fermi_level_percent": {"Pd 4d": 44, "Ge 4p": 36, "Ge 4s": 5, "the rest": 15}, "states_at_the_fermi_level_per_eV_per_atom_of_its_element": {"Pd 4d": 0.35, "Ge 4s": 0.077, "Ge 4p": 0.59}}, "structure": {"cell": {"a": 6.025}, "sites": [["Li", "4a", 0, 0, 0], ["Pd", "8c", 0.25, 0.25, 0.25], ["Ge", "4b", 0.5, 0.5, 0.5]], "relaxed_in": "r²SCAN", "starting_structure": "a calculated one from the Materials Project"}, "ground_state": {"method": "r²SCAN", "program": "our DFT code", "energy_above_hull_meV_per_atom": 0, "magnetic_order": "none"}, "notes_on_the_results": {"notes": ["Within 1.5 eV of the Fermi level the density of states, per eV and atom and averaged over about 0.1 eV, is highest (0.61) at −0.45 eV. It stays above half of that from −0.62 to +0.83 eV. Within 1.5 eV of the Fermi level it is lowest (0.15) at −1.10 eV."]}, "run_times": {"this_property": ["Our DFT code, r²SCAN single point with density of states (4 atoms, 10×10×10 k-mesh, 19×19×19 k-mesh for the density of states): 9 s on 4 vCPUs (AMD EPYC)."]}}